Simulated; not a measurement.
{"formula": "FePd6Ga", "space_group": "P4/mmm", "property": "magnetic moments under pressure", "method": {"name": "r²SCAN, from cells of slightly less and more volume with the shape and atoms relaxed, at 0 K", "program": "dft", "known_error": "In our tests of r²SCAN on three strongly magnetic metals, the net moment's fall with pressure was within 12% of the measured one in two of them, but three times too small in YFe₂, and in 29 crystals whose d ln m/d ln V was 1 or more, another meta-GGA found no magnetic order in half, and typically differed by a factor of two in the rest."}, "notes": ["The remaining notes are on the crystal's structure and ground state.", "r²SCAN puts the magnetic metals Cr, Fe and Co too low in energy beside many of their compounds, so one that has been made can seem unstable, most of all where that element is among its competing phases.", "r²SCAN can give a metal moments that are too large, or that the real one lacks, and can choose the wrong order."], "structure": {"cell": {"a": 3.887, "c": 7.687}, "sites": [["Fe", "1a", 0, 0, 0], ["Pd", "1c", 0.5, 0.5, 0], ["Pd", "1d", 0.5, 0.5, 0.5], ["Pd", "4i", 0, 0.5, 0.2475], ["Ga", "1b", 0, 0, 0.5]], "relaxed_in": "r²SCAN", "starting_structure": "a calculated one from the Alexandria database"}, "values": {"log_moment_slope_with_log_volume": 0.34, "hydrostatic_bulk_modulus_GPa": 180}, "ground_state": {"method": "r²SCAN", "program": "dft", "energy_above_hull_meV_per_atom": 35, "magnetic_order": "ferromagnetic"}, "notes_on_the_results": {"notes": ["With 2% less and more volume (steps of 0.02 in ln V), and the shape and atoms relaxed, in the same magnetic order, the pressure changes by +3.80 and −3.42 GPa, which is a bulk modulus of 180 GPa. Each 1% of volume changes a by 0.34% and c by 0.33%.", "The integral of the spin density's size, which is 0.66 μB per atom, changes by −0.72% when squeezed and by +0.64% when stretched, so d ln m/d ln V is 0.34. The net moment changes by −0.038 and +0.034 μB per formula unit."]}, "run_times": {"this_property": ["r²SCAN relaxation in a fixed cell, 7 runs (8 atoms, 810 k-points, spin-polarised): from 13 s to 33 s (both of those: 3 steps) on 16 vCPUs (Intel Xeon), summing to 2.3 min."]}}